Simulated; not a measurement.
{"formula": "N2H4·H2O", "space_group": "P3_121", "property": "band gap", "method": {"name": "HSE06, without phonons or spin–orbit coupling, but for the values that name the coupling", "program": "dft", "known_error": "In our tests on crystals of molecules or rare-gas atoms, HSE06's gap was 2 to 4.6 eV narrower than our G₀W₀'s and 3.8 narrower than one measured band gap, though 0.3 above one edge of absorption."}, "values": {"band_gap_eV": 6.4, "gap_type": "indirect", "valence_top_at": "L", "conduction_bottom_at": "Γ", "least_direct_gap_eV": 6.46, "least_direct_gap_at": "Γ", "band_gap_with_spin_orbit_eV": 6.4}, "structure": {"cell": {"a": 4.775, "c": 10.586}, "sites": [["O", "3a", 0.272, 0, "1/3"], ["N", "6c", 0.1661, 0.4116, 0.188], ["H", "6c", 0.075, 0.8525, 0.384], ["H", "6c", 0.1556, 0.6907, 0.777], ["H", "6c", 0.2196, 0.6273, 0.2289]], "relaxed_in": "r²SCAN+rVV10", "starting_structure": "a calculated one from the Materials Cloud three-dimensional crystals database, as copied in the data set Massive Atomic Diversity"}, "ground_state": {"method": "r²SCAN+rVV10", "program": "dft", "energy_above_hull_meV_per_atom": 141, "band_gap_eV": 5.09, "magnetic_order": "none"}, "notes_on_the_results": {"notes": ["Spin–orbit coupling doesn't change the gap in r²SCAN on this structure, and so is taken not to change HSE06's."]}, "run_times": {"this_property": ["HSE06 single point with band energies (27 atoms, 36 k-points, bands at 3 k-points): 18 s on 16 vCPUs (AMD EPYC).", "r²SCAN single point (27 atoms, 75 k-points): 6 s on 4 vCPUs (AMD EPYC).", "r²SCAN single point (27 atoms, 243 k-points): 5 s on 16 vCPUs (AMD EPYC).", "r²SCAN single point with band energies (27 atoms, 75 k-points, bands at 52 k-points): 9 s on 16 vCPUs (AMD EPYC).", "r²SCAN single point with band energies, 2 runs (27 atoms, 75 k-points): 11 s (bands at 11 k-points) and 13 s (bands at 19 k-points) on 4 vCPUs (AMD EPYC).", "r²SCAN+SOC single point with band energies (27 atoms, 75 k-points, with a search for the band edges over many further k-points): 13 s on 16 vCPUs (AMD EPYC).", "Together these used 14 vCPU-minutes.", "Of these, the runs added for a study of the band edges with spin–orbit coupling (methods run: r²SCAN, r²SCAN+SOC) used 9.2 vCPU-minutes.", "A calculation may also rest on runs that weren't added for it."]}}